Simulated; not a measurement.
{"formula": "V4Ge2N", "space_group": "Pbam", "property": "Bader charges", "method": {"name": "r²SCAN, with Bader's analysis of the density", "program": "our DFT code", "known_error": "In our tests on over 100 crystals, our DFT code's and VASP's mean charges of an element differed by 0.01 e in the median, and by about 0.3 e at most, in perchlorates, where our DFT code's match a calculation with all the electrons."}, "notes": ["Sites are numbered by element in the order of the structure's list, and are given only where an element's atoms differ by 0.05 e or more.", "A Bader charge is not an oxidation state: in a salt it's usually smaller, and in an alloy it also counts how the atoms share the space.", "Our own script averages the atoms' charges, and gives any maximum of the density on a bond between two like atoms of a non-metal or metalloid to those atoms.", "Electrons between the atoms, as in an electride, count as an atom's unless the density has a maximum there.", "The remaining notes are on the crystal's structure and ground state.", "r²SCAN can give a metal moments that are too large, or that the real one lacks, and can choose the wrong order."], "values": {"mean_charges_e": {"V": 0.95, "Ge": -1.01, "N": -1.77}, "charges_of_unlike_sites_e": {"V1": 1.01, "V2": 0.89}, "mean_basin_volumes_Å3": {"V": 10.6, "Ge": 18.3, "N": 9.9}}, "structure": {"cell": {"a": 6.532, "b": 9.092, "c": 2.986}, "sites": [["V", "4g", 0.1768, 0.0769, 0], ["V", "4h", 0.1379, 0.8063, 0.5], ["Ge", "4g", 0.0626, 0.3623, 0], ["N", "2b", 0, 0, 0.5]], "relaxed_in": "r²SCAN", "starting_structure": "a calculated one from the Alexandria database"}, "ground_state": {"method": "r²SCAN", "program": "our DFT code", "energy_above_hull_meV_per_atom": 35, "magnetic_order": "antiferromagnetic"}, "run_times": {"this_property": ["Our DFT code, r²SCAN single point with Bader charges (28 atoms, 240 k-points, spin-polarised): 2.4 min on 16 vCPUs (AMD EPYC)."]}}